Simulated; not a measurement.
{"defect": "interstitial O", "place": "1.0 Å into the Si₀.₇₅Ge₀.₂₅ from interface 2, strained Si₀.₇₅Ge₀.₂₅(001) under SiO₂", "stack": "SiO₂ on strained Si₀.₇₅Ge₀.₂₅(001)", "series": ["interstitial O in a stack of SiO₂ on strained Si₀.₇₅Ge₀.₂₅(001), by its depth at interface 2, strained Si₀.₇₅Ge₀.₂₅(001) under SiO₂", "an interstitial at one place by the interface (at atom O205) in a stack of SiO₂ on strained Si₀.₇₅Ge₀.₂₅(001), by its element"], "model": "The clean cell has 208 atoms and is 10.9 × 10.9 Å in the plane. It repeats 18 Å of Si₀.₇₅Ge₀.₂₅ and 12 Å of amorphous SiO₂, with no vacuum. In the plane the Si₀.₇₅Ge₀.₂₅ has r²SCAN's lattice constant of Si (a = 5.444 Å). The alloy is ordered, but its atoms that bond to the film's anions are all Si, and so are those that bear H. Its band edges are those of a 16-atom cell of another order, which in r²SCAN lay within 0.06 eV (about 10% of the gap) of the mean of six random 64-atom ones. The film is one small, fully bonded network of about 2.2 g/cm³, which stands in for the glass. The channel's atoms with one, two and three bonds to O number 2, 5 and 2 at interface 1, and 2, 5 and 0 at interface 2. The cell has the bonds of a model of SiO₂ on Si(001). That is one of 48 networks that were annealed by switching bonds under a model of springs, with six H atoms on chosen sorts of site. The learned potential PET-MAD relaxed the lowest, and r²SCAN chose among eight for a low energy, a clean gap, a small field in the channel and a usual density. The cell was aged until 47 anneals and pushes with PET-MAD proposed nothing that r²SCAN put 0.01 eV lower. r²SCAN then relaxed its atoms and its period. A real interface has many local structures, and this is only one. The disorder of so small a cell leaves a built-in field of about 0.5 V/nm in the film, in HSE06, which shifts its levels with depth. The alloy's order has two planes of pure Si and two of half Ge in turn, which a trend with depth will follow. The three planes beside interface 2 have no Ge.", "method": "Plane-wave PAW DFT in our DFT code, with waves that fade out about a cutoff of 510 eV and end at 561, the one k-point (¼, ¼, ¼) and 0.01 eV of Gaussian smearing. The meta-GGA r²SCAN and the screened hybrid HSE06 each relaxed all the atoms, at a fixed lattice. The learned potential PET-MAD, which knows no charge, relaxed 78 starts near this site and proposed 17 forms. Rough neutral single points, and then the relaxed states' orbitals, suggested which charges could be stable with the Fermi level between about -1.6 and 2.5 eV on HSE06's scale below. No charge past ±4 was tried, nor past ±2 in a cell that differs from the clean one only by an O atom or an added H. r²SCAN relaxed the likeliest forms, and some that were built by rule, with the charge +1 or 0. In each charge that it held, it also relaxed any new form among the lowest two that another learned potential found from those forms and 32 or more distortions. That search had two rounds, whose starts and forms are counted together, repeats included. The second had more and other distortions, and handed up to twice as many forms to r²SCAN. HSE06 relaxed the lowest of them and further starts, with the charge +1 or 0. Each charge's lowest state was then solved again, in every functional, with a free spin and a search for lower electronic states. A charge counts only if it stays at the defect. Its periodic images are removed by this study's own solution of Komsa and Pasquarello's model, with a Gaussian charge and a fitted dipole between layers of calculated permittivity, lined up at the far atoms. As a check, HSE06 relaxed each state again in a cell of twice the area, without that search. A layer's band edges are calculated apart, in the same functional on a k-mesh, and lined up by the potential at its inner atoms. They are the bulk material's, and lack a thin layer's confinement, though a monolayer's are those of the lone sheet. A crystal's have r²SCAN's shift from spin–orbit coupling, which nothing else has, and a glass's lie in the tails of its bands. No energy has vibrations or temperature.", "known_errors": "Against 10 measured levels of dangling bonds at Si and SiC under SiO₂, HSE06 was 0.58 eV off on average (28% of the gap). That failed our check, as it did no better between like cases than predicting no change. On Si its +1/0 levels were on average 0.31 eV too low (28%), and its 0/−1 levels 0.13 eV too high (12%). On SiC those of a C adatom over a second-layer C, which may not be the measured centre, were 2.01 eV too high (62%). Against 46 measured levels of main-group defects in bulk crystals, placed in the middle of such stacks' channels, HSE06 gave a value for 43, and was 0.13 eV off on average (7% of the gap). That missed our marks, but beat predicting no change between like cases. Against 24 measured levels of transition metals placed likewise, HSE06 was 0.18 eV off on average (13% of the gap). That passed our check. Against 9 measured levels in insulators, which are less surely assigned, HSE06 gave a value for 7, and was 0.54 eV off on average (8% of the insulator's calculated gap), mostly too low. That missed our marks, but beat predicting no change between like cases. Against 36 measured valence offsets at insulators, HSE06 was 0.73 eV off on average (36% of their size), mostly too low. That missed our marks, but beat predicting no change between like cases. HSE06's isotropic hyperfine couplings were a median of 22% from 9 measured ones. That missed our marks, but beat predicting no change between like cases. A 4×4 k-mesh moved r²SCAN's formation energies of seven defects by up to 0.03 eV (about 1%) in a stack on Si that is 12 Å wide, and a Si vacancy's by 0.18 eV (about 5%) in one of 11 Å. The search for forms had one round unless the method says two, and it can miss a lower one, above all in a glass. After one round, a harder search put some charge over 0.1 eV lower in r²SCAN in 18 of 70 random defects, by 0.55 eV on average (19% of those formation energies) and up to 1.3. After two, a third round did so in 8 of 50 others, by 0.47 eV on average (23% of those formation energies) and up to 1.0. A state with fewer than two unpaired electrons had our DFT code's light search for lower electronic states, and its standard one lowered none of 180 such states. In 139 defects, VASP's r²SCAN levels on the same structures differed by 0.02 eV on average (0.8% of the first layer's HSE06 gap).", "notes": ["None of the other charges that were tried gave HSE06 a deep level in that range. This cell can't show a shallow level."], "conventions": "Edges, levels and orbitals count from each functional's own valence edge of Si₀.₇₅Ge₀.₂₅, where that layer comes nearest to the defect. A formation energy has the Fermi level there, and exchanges atoms with O₂ molecules. Atoms keep their numbers in the clean stack. The near atoms' places count from the defect's centre, with z across the layers. Each is at its periodic image nearest that, so a bond may cross the cell's edge. An IAO charge is an atom's charge in our DFT code's intrinsic atomic orbitals.", "band_edges_eV": {"HSE06": {"Si₀.₇₅Ge₀.₂₅": {"valence": 0.0, "conduction": 0.91}, "amorphous SiO₂": {"valence": -4.39, "conduction": 3.08}}, "HISS": {"Si₀.₇₅Ge₀.₂₅": {"valence": 0.0, "conduction": 1.17}, "amorphous SiO₂": {"valence": -4.91, "conduction": 3.64}}, "TASK": {"Si₀.₇₅Ge₀.₂₅": {"valence": 0.0, "conduction": 0.84}, "amorphous SiO₂": {"valence": -4.13, "conduction": 4.37}}, "r²SCAN": {"Si₀.₇₅Ge₀.₂₅": {"valence": 0.0, "conduction": 0.57}, "amorphous SiO₂": {"valence": -3.77, "conduction": 2.59}}, "G₀W₀ from HSE06, in the bulk crystal, on HSE06's scale, with no like correction to the defect's levels": {"known_error": "G₀W₀'s edges aren't shown to be better than the hybrids'. It has no vertex terms or vibrations, its gap of Si is 1.41 eV, or 26% over the 1.12 measured at room temperature, and a start from r²SCAN made seven crystals' gaps 6 to 15% narrower.", "Si₀.₇₅Ge₀.₂₅": {"valence": -0.55, "conduction": 0.63}}}, "lowest held charges as the Fermi level rises through the gap of Si₀.₇₅Ge₀.₂₅": {"HSE06": ["0"], "HISS": ["0"], "TASK": ["0"], "r²SCAN": ["0"]}, "charge_states": [{"charge": "0", "formation_energy_eV": {"HSE06": -3.78, "HISS": -4.08, "r²SCAN": -3.98}, "in_HSE06": {"net_spin_moment_mu_B": 0, "atoms": [{"atom": "O209", "bonds_angstrom": {"Si4": 1.604, "Si10": 1.633}, "bond_angles_degrees": [148.9], "iao_charge": -0.92}, {"atom": "Si4", "bonds_angstrom": {"O209": 1.604, "O161": 1.63, "O205": 1.638, "Si15": 2.348}, "bond_angles_degrees": [101.7, 106.1, 110.5, 110.9, 112.1, 114.9], "iao_charge": 1.47, "iao_charge_in_the_clean_stack": 1.08}, {"atom": "Si10", "bonds_angstrom": {"O209": 1.633, "Si1": 2.325, "Si18": 2.339, "Si19": 2.366}, "bond_angles_degrees": [101.9, 104.6, 107.9, 110.0, 112.6, 119.0], "iao_charge": 0.52, "iao_charge_in_the_clean_stack": -0.15}], "new_bonds_angstrom": {"Si4–O209": 1.6, "Si10–O209": 1.63}, "broken_bonds_angstrom": {"Si4–Si10": 3.12}, "largest_move_of_a_host_atom_angstrom": {"within 5 Å": 0.61, "beyond": 0.18}, "included_correction_for_periodic_images_eV": 0.0, "near_atoms_angstrom": {"O209": [0.0, 0.0, 0.0], "Si4": [0.52, -1.37, -0.65], "Si10": [-0.94, 0.76, 1.1], "O161": [1.22, -0.83, -2.02], "O205": [-0.73, -2.38, -0.95], "Si1": [-2.44, 1.9, -0.26], "Si18": [0.56, 1.97, 2.42], "Si15": [2.0, -2.31, 0.91], "Si19": [-2.16, -0.84, 2.35], "Si120": [2.09, 0.41, -2.61], "O154": [-3.12, 0.76, -1.21], "O155": [3.01, 1.14, -1.5], "O187": [0.26, 3.35, -1.41], "H111": [-1.88, 2.92, -1.15], "O202": [1.17, 1.6, -3.23], "Si3": [-1.93, -3.38, -0.43], "Si13": [2.05, 3.22, 1.07]}}, "change of HSE06's formation energy in a cell of twice the area, eV": 0.15, "higher_forms_without_the_electronic_search": {"r²SCAN": [{"eV_higher": 0.1, "net_spin_moment_mu_B": 0, "new_bonds_angstrom": {"Si1–O209": 1.62, "Si10–O209": 1.65}, "broken_bonds_angstrom": {"Si1–Si10": 3.04}}, {"eV_higher": 0.23, "net_spin_moment_mu_B": 0, "new_bonds_angstrom": {"Si3–O209": 1.6, "Si11–O209": 1.63}, "broken_bonds_angstrom": {"Si3–Si11": 3.13}}, {"eV_higher": 2.05, "net_spin_moment_mu_B": 0, "new_bonds_angstrom": {"Si1–O209": 1.68, "Si4–O209": 1.65}, "broken_bonds_angstrom": {"Si1–Si9": 2.79, "Si4–Si15": 3.38}}]}}], "to_add_to_HSE06's_formation_energies_eV": {"with O from amorphous SiO₂ that is in equilibrium with the element Si": 4.29}, "charges_tried_and_not_held": {"HSE06": {"+1": "a hole lay in the stack's own filled states, wholly or in part"}, "r²SCAN": {"+1": "a hole lay in the stack's own filled states, wholly or in part"}}, "agreement_of_the_functionals": {"formation_energies_of_one_sign": "1 of 1"}, "run_times": ["r²SCAN relaxation in our DFT code, 8 runs (208 to 209 atoms): 37 to 449 s each on 16 vCPUs (AMD EPYC, Intel Xeon).", "search of the defect's forms with the learned potential PET-MAD, 2 runs (209 atoms): 326 to 431 s each on 16 vCPUs (AMD EPYC).", "r²SCAN single point with a search for lower states in our DFT code, 2 runs (208 to 209 atoms): 97 to 185 s each on 16 vCPUs (AMD EPYC, Intel Xeon).", "r²SCAN rough single points on the proposed forms in our DFT code, 5 runs (209 atoms): 23 to 112 s each on 16 vCPUs (AMD EPYC, AMD EPYC 9755, Intel Xeon 6975P-C).", "relaxations with a learned potential, and not DFT, 2 runs (209 atoms): 5 to 12 s each on one shared H100.", "HSE06 relaxation in our DFT code, 3 runs (208 to 209 atoms): 221 to 576 s each on 16 vCPUs (AMD EPYC, Intel Xeon).", "HSE06 single point with a search for lower states in our DFT code (208 atoms): 34 s on one H100.", "HSE06 single point with a search for lower states in our DFT code (209 atoms): 477 s on 32 vCPUs (AMD EPYC).", "HISS single point with a search for lower states in our DFT code (209 atoms): 851 s on 32 vCPUs (Intel Xeon).", "HISS single point with a search for lower states in our DFT code (208 atoms): 58 s on one H200.", "TASK single point with a search for lower states in our DFT code, 2 runs (208 to 209 atoms): 91 to 135 s each on 16 vCPUs (AMD EPYC).", "HSE06 relaxation in our DFT code (416 atoms): 40 s on one H200.", "HSE06 relaxation in our DFT code (417 atoms): 552 s on 32 vCPUs (AMD EPYC)."]}